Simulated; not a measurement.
{"formula": "Y2Ir3Ge", "space_group": "P6_3/mmc", "property": "orbital make-up of the electronic states", "method": {"name": "r²SCAN, with Löwdin's projections of the states", "program": "our DFT code", "known_error": "In our tests on 61 crystals, our DFT code and VASP agreed within 0.05 eV on a centre and 1 point on a share nine times in ten, but another choice of orbitals often changes a share by 10 to 60% of itself, and typically moves a centre by 0.1 eV, or by 0.3 for an early metal's d and 0.7 for a metal's p."}, "notes": ["Our DFT code projects the states on free atoms' orbitals, made orthogonal by Löwdin's method, and our own script averages over energy, so counts and shares are approximate.", "A shell's centre is the mean energy of the middle 80% of its filled states, over all its element's atoms, and its marks are the means around their 10% and 90% points. Its count includes its share of the bonds, so a formally empty shell has one too.", "Energies are from the Fermi level, and states are counted down to −12 eV, or −17 for Y 4d, Ge 4s and Ge 4p. A shell may have gaps between its marks, so its centre is a mean and needn't be a level. Weight in a distant band can pull a mark far out, and the centre too.", "Densities of states are of both spins, and are converged to about 5%, except beside narrow peaks and in dips. Those at the Fermi level are averaged over about 0.1 eV, so beside a steep edge they take in its tail.", "The rest of the states lies in shells that aren't named, such as most elements' outer s, or in no orbital, as between the atoms. Most metals' empty p shells aren't projected on, so their neighbours' counts and shares take in part of that weight.", "The d shell of Y is wide enough to take in part of the neighbours' states, so its weight in the filled states and at the Fermi level can be too high.", "These states are calculated without spin–orbit coupling, which would split Ir 5d."], "structure": {"cell": {"a": 5.525, "c": 8.073}, "sites": [["Y", "4f", "1/3", "2/3", 0.063], ["Ir", "6h", 0.8298, 0.6596, 0.25], ["Ge", "2a", 0, 0, 0]], "relaxed_in": "r²SCAN", "starting_structure": "a calculated one from the Alexandria database"}, "values": {"filled_shells": {"Y 4d": {"electrons_per_atom": 2.1, "centre_eV": -2.74, "lower_mark_eV": -5.8, "upper_mark_eV": -0.5}, "Ir 5d": {"electrons_per_atom": 8.0, "centre_eV": -2.81, "lower_mark_eV": -4.9, "upper_mark_eV": -0.8}, "Ge 4s": {"electrons_per_atom": 1.3, "centre_eV": -9.73, "lower_mark_eV": -10.7, "upper_mark_eV": -3.6}, "Ge 4p": {"electrons_per_atom": 2.8, "centre_eV": -4.25, "lower_mark_eV": -6.5, "upper_mark_eV": -1.0}}, "states_at_the_fermi_level_per_eV_per_atom": 0.6, "mean_states_per_eV_per_atom_in_ranges_from_the_fermi_level": {"−1.5 to 0 eV": 0.87, "−0.3 to 0 eV": 0.59, "0 to 0.3 eV": 0.52, "0 to 1.5 eV": 0.41}, "shares_at_the_fermi_level_percent": {"Ir 5d": 52, "Y 4d": 21, "Ge 4p": 11, "Ge 4s": 2, "the rest": 13}, "states_at_the_fermi_level_per_eV_per_atom_of_its_element": {"Y 4d": 0.39, "Ir 5d": 0.62, "Ge 4s": 0.085, "Ge 4p": 0.41}}, "ground_state": {"method": "r²SCAN", "program": "our DFT code", "energy_above_hull_meV_per_atom": 56, "magnetic_order": "none"}, "notes_on_the_results": {"notes": ["Within 1.5 eV of the Fermi level the density of states, per eV and atom and averaged over about 0.1 eV, is highest (1.21) at −0.70 eV. Within 1.5 eV of the Fermi level it is lowest (0.27) at +0.85 eV."]}, "run_times": {"this_property": ["Our DFT code, r²SCAN single point with density of states (12 atoms, 320 k-points, 1,568-point k-mesh for the density of states): 18 s on 16 vCPUs (AMD EPYC)."]}}